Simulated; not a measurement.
{"defect": "a vacancy of O", "passivant": "2 F", "place": "1.1 Å into the amorphous HfO₂ from interface 1, monolayer WS₂ under amorphous HfO₂", "stack": "amorphous HfO₂ on monolayer WS₂", "series": ["the passivants of one O vacancy (at O160, a vacancy of O) in a stack of amorphous HfO₂ on monolayer WS₂, by the passivant", "2 F, at the vacancy that O160 leaves in a stack of amorphous HfO₂ on monolayer MoS₂, and in stacks of the same bonding, by the sheet's metal"], "model": "The clean cell has 198 atoms and is 12.7 × 11.0 Å in the plane. It repeats 6 Å of monolayer WS₂ and 13 Å of amorphous HfO₂, with no vacuum. The periodic stack alternates unstrained monolayer WS₂ with amorphous HfO₂, whose outermost O atoms are 11 Å apart, across van der Waals gaps. One S atom has a weak bond of 2.9 Å to an exposed Hf. The oxide's faces have 2.9 hydroxyl groups per nm². The oxide was melted and quenched alone, between flat walls, on the learned potential NEP89, and then annealed on the learned potential PET-MAD, while a restraint kept the film from polarising along the normal. This one was chosen from 8 that r²SCAN+rVV10 relaxed, by their energies, gaps, built-in fields and odd coordinations. It was made with Mo, of which W then replaced all. r²SCAN+rVV10 aged it by keeping whichever of 294 local disturbances lowered it without ordering the glass further, and relaxed its atoms and its period. It is one model of many possible local structures.", "method": "Plane-wave PAW DFT in our DFT code, with waves that fade out about a cutoff of 510 eV and end at 561, the one k-point (¼, ¼, ¼) and 0.01 eV of Gaussian smearing. The meta-GGA r²SCAN and the screened hybrid HSE06 each relaxed all the atoms, at a fixed lattice. In this stack r²SCAN has rVV10 and HSE06 has D3(BJ), and the others have no dispersion. In the model that corrects for periodic images, the sheet has its bulk crystal's permittivities over one layer's spacing, and a further 0.6 Å of vacuum, with smoothed edges, parts it from the insulator on each side. That width was fitted to the far atoms' potentials in 58 charged states of such stacks with glasses, and in five with h-BN. The learned potential PET-MAD, which knows no charge, relaxed 34 starts of the bare defect and 54 with the passivant, and proposed their forms. Rough neutral single points, and then the relaxed states' orbitals, suggested which charges could be stable with the Fermi level between about -1.3 and 3.7 eV on HSE06's scale below. No charge past ±4 was tried, nor past ±2 in a cell that differs from the clean one only by an O atom or an added H. r²SCAN relaxed the likeliest forms, and any that were built by rule, with the charge +2, +1 or 0 when bare and +2, +1 or 0 with the passivant. In each charge that the bare defect or the passivated one held, it also relaxed any new form among the lowest two that another learned potential found from those forms and 32 or more distortions. For the bare and the passivated defect that search had two rounds, whose starts and forms are counted together, repeats included. The second had more and other distortions, and handed up to twice as many forms to r²SCAN. HSE06 relaxed the lowest of them, and further starts. Each charge's lowest state was then solved again with a free spin and a search for lower electronic states. A charge counts only if it stays at the defect, and its periodic images are removed by this study's own solution of Komsa and Pasquarello's model for layered dielectrics. The single points are only of the charges that HSE06 holds. So small a cell can't show a shallow level. A layer's band edges are calculated apart, in the same functional on a k-mesh, and lined up by the potential at its inner atoms. They are the bulk material's, and lack a thin layer's confinement, though a monolayer's are those of the lone sheet. A crystal's have r²SCAN's shift from spin–orbit coupling, which nothing else has, and a glass's lie in the tails of its bands. No energy has vibrations or temperature.", "known_errors": "Against 10 measured activation energies of H₂'s reaction with dangling bonds and of the H's loss, with zero-point terms, HSE06 was 0.35 eV off on average (16% of their size). That missed our marks, but beat predicting no change between like cases. The others' mean misses were: HISS 0.36 eV (17%), r²SCAN 0.39 eV (18%). At the Si and Ge of a channel, its barriers counted from H₂ in the gas were on average 0.33 eV too low (21%), and its energies to free an H atom 0.48 eV too high (18%). Some of the measured barriers count from H₂ dissolved in the oxide, which could move that first error by 0.1 eV (6%) either way. Those are all in Si, SiGe, SiC or SiO₂, and no other material's, passivant's or step's energy was checked. r²SCAN's anharmonic X–H stretches were on average 2.6% from 12 measured ones, some of them on free surfaces. That failed our check, as it did no better between like cases than predicting no change. Against 10 measured levels of dangling bonds at Si and SiC under SiO₂, HSE06 was 0.58 eV off on average (28% of the gap). That failed our check, as it did no better between like cases than predicting no change. On Si its +1/0 levels were on average 0.31 eV too low (28%), and its 0/−1 levels 0.13 eV too high (12%). On SiC those of a C adatom over a second-layer C, which may not be the measured centre, were 2.01 eV too high (62%). Against 46 measured levels of main-group defects in bulk crystals, placed in the middle of such stacks' channels, HSE06 gave a value for 43, and was 0.13 eV off on average (7% of the gap). That missed our marks, but beat predicting no change between like cases. Against 24 measured levels of transition metals placed likewise, HSE06 was 0.18 eV off on average (13% of the gap). That passed our check. Against 9 measured levels in insulators, which are less surely assigned, HSE06 gave a value for 7, and was 0.54 eV off on average (8% of the insulator's calculated gap), mostly too low. That missed our marks, but beat predicting no change between like cases. Against 36 measured valence offsets at insulators, HSE06 was 0.73 eV off on average (36% of their size), mostly too low. That missed our marks, but beat predicting no change between like cases. HSE06's isotropic hyperfine couplings were a median of 22% from 9 measured ones. That missed our marks, but beat predicting no change between like cases. A 4×4 k-mesh moved r²SCAN's formation energies of seven defects by up to 0.03 eV (about 1%) in a stack on Si that is 12 Å wide, and a Si vacancy's by 0.18 eV (about 5%) in one of 11 Å. The search for forms had one round unless the method says two, and it can miss a lower one, above all in a glass. After one round, a harder search put some charge over 0.1 eV lower in r²SCAN in 18 of 70 random defects, by 0.55 eV on average (19% of those formation energies) and up to 1.3. After two, a third round did so in 8 of 50 others, by 0.47 eV on average (23% of those formation energies) and up to 1.0. A state with fewer than two unpaired electrons had our DFT code's light search for lower electronic states, and its standard one lowered none of 180 such states. In 139 defects, VASP's r²SCAN levels on the same structures differed by 0.02 eV on average (0.8% of the first layer's HSE06 gap). In 73 cases drawn at random, a wider search from another seed found a passivated form over 0.1 eV lower in r²SCAN for 21, by up to 3.44 eV (74% of its binding energy). In 69 cases, VASP's r²SCAN binding energy on the same structures differed by 0.03 eV on average (0.5%).", "notes": ["The lone interstitial: In HSE06's charge −1 it brings the new bonds Hf56–F199, Hf83–F199, Hf91–O153 and Hf93–O130.", "Where a charge has rebonded, that goes into its binding and reaction energies too.", "Bare: In HSE06's charge +2 every held start rebonded, so that the defect left the site at which it was made, or spread into the glass. A level to a charge that stayed includes that rearrangement, which needn't be undone when the carrier returns.", "Bare: No vacancy was annealed. An ionic glass can close up around an ionised one, so charge +2 may reach lower forms, which would raise its levels. In two bulk cells of amorphous IGZO, anneals gained 0.5 to 0.9 eV, though much of that may have been the glass's own ageing.", "Bare: The defect may have further levels in its own layer's wider gap, since a charge whose orbital lies in the bands of monolayer WS₂ can't be kept on it here.", "Bare: A level within about 1 eV of an edge of amorphous HfO₂ may be that of a carrier which the glass traps by itself, beside the defect.", "Bare: At a level outside the gap of monolayer WS₂, one of the two charges would in time give its carrier to those bands. It stays at the defect here, since this thin cell's gap is wider or its own atoms hold it.", "With the passivant: Other charges were tried only in r²SCAN, which gave none that HSE06 took up. This cell can't show a shallow level.", "With the passivant: The defect may have further levels in its own layer's wider gap, since a charge whose orbital lies in the bands of monolayer WS₂ can't be kept on it here."], "conventions": "Edges, levels and orbitals count from each functional's own valence edge of monolayer WS₂, where that layer comes nearest to the bare defect, though a lone interstitial inside that layer counts from the edge at its own place. A built-in field makes that edge vary with depth, which moves any energy that changes the charge. A binding energy is what it takes to remove the passivant, and a reaction energy is negative where passivation gives energy off. An energy at an edge or at mid-gap has the Fermi level there in monolayer WS₂, and each defect in its lowest held charge. Atoms keep their numbers in the clean stack, added ones follow those, and z runs across the layers. Each near atom is at its periodic image nearest the defect, so a bond may cross the cell's edge. An IAO charge is an atom's charge in our DFT code's intrinsic atomic orbitals.", "band_edges_eV": {"HSE06": {"monolayer WS₂": {"valence": 0.0, "conduction": 2.07}, "amorphous HfO₂": {"valence": -1.27, "conduction": 4.29}}, "HISS": {"monolayer WS₂": {"valence": 0.0, "conduction": 2.15}, "amorphous HfO₂": {"valence": -1.72, "conduction": 4.64}}, "TASK": {"monolayer WS₂": {"valence": 0.0, "conduction": 1.78}, "amorphous HfO₂": {"valence": -0.73, "conduction": 4.59}}, "r²SCAN": {"monolayer WS₂": {"valence": 0.0, "conduction": 1.71}, "amorphous HfO₂": {"valence": -0.79, "conduction": 3.63}}}, "binding_energy_eV": {"against 2 free F atoms": {"at the valence edge": {"HSE06": 6.48, "HISS": 6.24, "r²SCAN": 7.64}, "at mid-gap": {"HSE06": 8.55, "HISS": 8.39, "r²SCAN": 9.35}, "at the conduction edge": {"HSE06": 10.62, "HISS": 10.55, "r²SCAN": 11.06}}, "against 2 separate atoms of interstitial F, as found at one place 5.1 Å into the amorphous HfO₂": {"at the valence edge, where HSE06 gives that the charge −1": {"HSE06": 3.05, "r²SCAN": 2.9}, "at mid-gap, where HSE06 gives that the charge −1": {"HSE06": 3.05, "r²SCAN": 2.9}, "at the conduction edge, where HSE06 gives that the charge −1": {"HSE06": 3.05, "r²SCAN": 2.9}}}, "reaction_energy_at_mid-gap_eV": {"exchanging atoms with F₂ molecules": {"HSE06": -6.99, "HISS": -7.1, "r²SCAN": -7.63}, "from 2 HF, giving off H₂": {"HSE06": -1.18, "HISS": -1.02, "r²SCAN": -2.0}}, "effect on the gap of monolayer WS₂": {"bare, it has the charge +2 across the gap, as a fixed charge or an ionised donor; with the passivant, it is neutral across the gap": ["HSE06", "HISS", "r²SCAN"]}, "lowest_held_charges_as_the_Fermi_level_rises_through_that_gap": {"bare": {"HSE06": ["+2"], "HISS": ["+2"], "TASK": ["+2"], "r²SCAN": ["+2"]}, "passivated": {"HSE06": ["0"], "HISS": ["0"], "r²SCAN": ["0"]}}, "charge_transition_levels_eV": {"bare": {"+2/+1": {"HSE06": 3.5, "HISS": 3.65, "TASK": 3.73, "r²SCAN": 3.07}}, "passivated": "No deep level was found."}, "agreement_of_the_functionals": {"spread_of_the_binding_energy_at_mid-gap": "0.96 eV, or 11% of HSE06's binding energy", "all_give_the_reaction_with_the_elements_one_sign": true, "all_give_one_effect_on_the_gap": true}, "bare_at_mid-gap_in_HSE06": [{"charge": "+2", "net_spin_moment_mu_B": 0, "atoms": [{"atom": "Hf69", "bonds_angstrom": {"O129": 1.958, "O190": 2.095, "O95": 2.113, "O124": 2.138, "O178": 2.188, "O166": 2.299}, "iao_charge": 1.61, "iao_charge_in_the_clean_stack": 1.56}, {"atom": "Hf75", "bonds_angstrom": {"O128": 1.949, "O166": 2.026, "O143": 2.035, "O95": 2.093, "O139": 2.105, "O132": 2.684}, "iao_charge": 1.52, "iao_charge_in_the_clean_stack": 1.46}, {"atom": "Hf52", "bonds_angstrom": {"O186": 2.05, "O174": 2.057, "O108": 2.078, "O168": 2.124, "O143": 2.132, "O159": 2.18}, "iao_charge": 1.58, "iao_charge_in_the_clean_stack": 1.61}, {"atom": "O95", "bonds_angstrom": {"Hf75": 2.093, "Hf69": 2.113, "Hf77": 2.179}, "bond_angles_degrees": [102.3, 107.5, 144.1], "iao_charge": -0.8, "iao_charge_in_the_clean_stack": -0.81}, {"atom": "Hf74", "bonds_angstrom": {"O99": 1.935, "O139": 1.971, "O144": 2.049, "O162": 2.067, "O98": 2.106}, "iao_charge": 1.55, "iao_charge_in_the_clean_stack": 1.53}, {"atom": "O143", "bonds_angstrom": {"Hf75": 2.035, "Hf67": 2.112, "Hf52": 2.132}, "bond_angles_degrees": [101.3, 121.1, 137.4], "iao_charge": -0.79, "iao_charge_in_the_clean_stack": -0.79}], "distances_across_the_defect_angstrom": {"Hf69–Hf75": 3.39}, "new_bonds_angstrom": {"Hf52–O143": 2.13, "Hf69–O95": 2.11, "Hf75–O132": 2.68}, "broken_bonds_angstrom": {"Hf52–O95": 3.86, "Hf74–O143": 3.5}, "largest_move_of_a_host_atom_angstrom": {"within 5 Å": 1.63, "beyond": 0.59}, "included_correction_for_periodic_images_eV": 0.22}], "passivated_in_HSE06": [{"charge": "0", "net_spin_moment_mu_B": 0, "atoms": [{"atom": "F199", "bonds_angstrom": {"Hf75": 2.091, "Hf70": 2.187}, "bond_angles_degrees": [99.7], "iao_charge": -0.51}, {"atom": "F200", "bonds_angstrom": {"Hf69": 2.032, "Hf77": 2.336}, "bond_angles_degrees": [111.8], "iao_charge": -0.52}, {"atom": "Hf69", "bonds_angstrom": {"O129": 1.983, "F200": 2.032, "O190": 2.09, "O124": 2.145, "O178": 2.251, "O166": 2.315, "O95": 2.599}, "iao_charge": 1.65, "iao_charge_in_the_clean_stack": 1.56}, {"atom": "Hf75", "bonds_angstrom": {"O139": 2.067, "O166": 2.088, "F199": 2.091, "O143": 2.138, "O99": 2.171, "O132": 2.186, "O128": 2.193}, "iao_charge": 1.56, "iao_charge_in_the_clean_stack": 1.46}, {"atom": "Hf59", "bonds_angstrom": {"O128": 2.049, "O113": 2.062, "O167": 2.098, "O120": 2.159, "O99": 2.167, "O180": 2.205, "O132": 2.468}, "iao_charge": 1.54, "iao_charge_in_the_clean_stack": 1.55}, {"atom": "O155", "bonds_angstrom": {"H191": 0.963, "Hf53": 2.094, "Hf70": 2.54}, "bond_angles_degrees": [101.9, 111.6, 136.7], "iao_charge": -0.82, "iao_charge_in_the_clean_stack": -0.85}, {"atom": "O95", "bonds_angstrom": {"Hf77": 1.987, "Hf52": 2.046, "Hf69": 2.599}, "bond_angles_degrees": [103.4, 104.4, 149.7], "iao_charge": -0.78, "iao_charge_in_the_clean_stack": -0.81}, {"atom": "Hf92", "bonds_angstrom": {"O171": 1.986, "O148": 2.041, "O187": 2.076, "O98": 2.107, "O144": 2.122, "O116": 2.323, "O145": 2.37}, "iao_charge": 1.54, "iao_charge_in_the_clean_stack": 1.55}], "distances_across_the_defect_angstrom": {"Hf69–Hf75": 4.01}, "new_bonds_angstrom": {"Hf59–O128": 2.05, "Hf69–O95": 2.6, "Hf69–F200": 2.03, "Hf70–F199": 2.19, "Hf74–O138": 2.32, "Hf75–O99": 2.17, "Hf75–O132": 2.19, "Hf75–F199": 2.09, "Hf77–O143": 2.73, "Hf77–F200": 2.34, "Hf92–O145": 2.37}, "broken_bonds_angstrom": {"Hf59–O155": 3.52, "Hf75–O95": 3.63, "Hf92–O174": 3.41}, "largest_move_of_a_host_atom_angstrom": {"within 5 Å": 2.0, "beyond": 0.56}, "included_correction_for_periodic_images_eV": 0.0, "near_atoms_angstrom": {"F200": [1.25, 0.2, 0.12], "F199": [-2.12, -0.02, -0.21], "O166": [-0.62, -0.63, 2.1], "O139": [-0.39, 2.22, 0.52], "Hf69": [1.39, -1.45, 1.3], "Hf75": [-1.75, 1.05, 1.54], "S2": [-0.37, -0.94, -2.52], "Hf77": [1.59, 2.17, 1.34], "O190": [0.17, -3.07, 0.83], "O95": [1.67, 0.73, 2.7], "S10": [1.21, 1.82, -2.53], "O127": [-2.73, -2.47, 0.02], "S4": [-1.97, 1.83, -2.54], "O143": [-0.65, 2.27, 2.91], "O124": [3.5, -1.09, 1.12], "S7": [2.8, -0.93, -2.54], "O183": [3.46, 1.81, 0.72], "O129": [1.41, -1.98, 3.21], "Hf70": [-4.01, -0.99, 0.34], "O128": [-3.9, 0.81, 1.2], "O178": [2.55, -3.29, 0.75], "O99": [-2.8, 2.94, 1.52], "S30": [-3.59, -0.92, -2.56], "O132": [-2.74, 0.94, 3.49], "O148": [-1.4, -3.07, 3.17], "O126": [-3.91, -1.56, 2.27], "Hf53": [4.76, 0.47, 1.39], "Hf52": [1.52, 1.71, 4.49], "O98": [-0.47, -5.15, 2.12], "Hf59": [-4.59, 2.23, 2.5], "O144": [-1.85, 4.49, 3.52], "O145": [0.26, -2.95, 5.26], "H191": [-6.02, 0.99, -0.31], "O116": [1.45, -4.79, 3.62], "O155": [-6.25, 0.19, 0.16], "Hf92": [-0.81, -4.76, 4.16], "O113": [-3.88, 3.14, 4.21], "O180": [-5.47, 0.7, 3.82], "O120": [5.94, 2.26, 2.32], "O167": [-5.13, 4.24, 2.25], "O187": [-2.69, -4.74, 5.03], "O171": [-0.03, -5.29, 5.91]}}], "higher_forms_with_the_passivant": {"charge 0": {"r²SCAN": [{"eV_higher": 0.79, "net_spin_moment_mu_B": 0, "new_bonds_angstrom": {"Hf69–O95": 2.2, "Hf69–F199": 1.93, "Hf69–F200": 2.13, "Hf75–O99": 2.29, "Hf75–O132": 2.23, "Hf77–F200": 2.11, "Hf92–O145": 2.47}, "broken_bonds_angstrom": {"Hf69–O190": 3.72, "Hf75–O95": 3.32, "Hf92–O174": 3.13}}, {"eV_higher": 0.83, "net_spin_moment_mu_B": 0, "new_bonds_angstrom": {"Hf59–O128": 2.15, "Hf69–F200": 2.05, "Hf70–F199": 2.24, "Hf75–F199": 2.08, "Hf75–F200": 2.32, "Hf92–O145": 2.55}, "broken_bonds_angstrom": {"Hf52–O143": 3.17, "Hf59–O155": 3.1, "Hf59–O180": 2.88, "Hf79–O120": 2.96, "Hf92–O174": 3.17}}, {"eV_higher": 0.86, "net_spin_moment_mu_B": 0, "new_bonds_angstrom": {"Hf69–F199": 1.95, "Hf69–F200": 2.29, "Hf75–F200": 2.14, "Hf77–F200": 2.46}}, {"eV_higher": 0.94, "net_spin_moment_mu_B": 0, "new_bonds_angstrom": {"Hf69–O95": 2.3, "Hf69–F199": 1.93, "Hf69–F200": 2.27, "Hf75–F200": 2.21, "Hf77–F200": 2.29, "Hf92–O145": 2.6}, "broken_bonds_angstrom": {"Hf69–O190": 3.63, "Hf92–O174": 3.04}}, {"eV_higher": 1.21, "net_spin_moment_mu_B": 0, "new_bonds_angstrom": {"Hf69–F199": 1.92, "Hf69–F200": 2.15, "Hf75–O99": 2.37, "Hf75–O132": 2.22, "Hf77–F200": 2.13, "Hf92–O145": 2.56}, "broken_bonds_angstrom": {"Hf75–O95": 3.26, "Hf92–O174": 3.1}}]}}, "charges_tried_and_not_held_with_the_passivant": {"r²SCAN": {"+2": "a hole lay in the stack's own filled states, wholly or in part", "+1": "a hole lay in the stack's own filled states, wholly or in part"}}, "run_times": ["r²SCAN relaxation in our DFT code, 5 runs (197 to 198 atoms): 143 to 904 s each on 16 vCPUs (AMD EPYC, AMD EPYC 9755, Intel Xeon).", "search of the defect's forms with the learned potential PET-MAD, 6 runs (197 to 199 atoms): 139 to 294 s each on 16 vCPUs (AMD EPYC, Intel Xeon).", "r²SCAN single point with a search for lower states in our DFT code, 4 runs (197 to 198 atoms): 217 to 1,853 s each on 16 vCPUs (AMD EPYC, Intel Xeon, Intel Xeon 6975P-C, Intel Xeon Platinum 8375C).", "r²SCAN rough single points on the proposed forms in our DFT code, 14 runs (197 to 199 atoms): 126 to 271 s each on 16 vCPUs (AMD EPYC, AMD EPYC 9755, Intel Xeon, Intel Xeon 6975P-C).", "relaxations with a learned potential, and not DFT, 9 runs (197 to 199 atoms): 8 to 14 s each on one shared H100.", "HSE06 relaxation in our DFT code, 3 runs (197 to 198 atoms): 1,190 to 1,608 s each on 16 vCPUs (AMD EPYC, Intel Xeon).", "HSE06 single point with a search for lower states in our DFT code (198 atoms): 57 s on one H200.", "HSE06 relaxation in our DFT code (197 atoms): 1,583 s on 32 vCPUs (AMD EPYC 9755).", "HSE06 single point with a search for lower states in our DFT code, 3 runs (197 atoms): 1,421 to 9,719 s each on 32 vCPUs (AMD EPYC, Intel Xeon).", "HISS single point with a search for lower states in our DFT code, 4 runs (197 to 199 atoms): 67 to 91 s each on one H100.", "TASK single point with a search for lower states in our DFT code, 3 runs (197 to 198 atoms): 577 to 613 s each on 16 vCPUs (AMD EPYC, Intel Xeon).", "r²SCAN relaxation in our DFT code, 27 runs (198 to 199 atoms): 15 to 40 s each on one H100.", "r²SCAN single point with a search for lower states in our DFT code, 2 runs (199 atoms): 16 to 17 s each on one H100.", "HSE06 relaxation in our DFT code, 3 runs (199 atoms): 25 to 28 s each on one H100.", "HSE06 single point with a search for lower states in our DFT code, 2 runs (199 atoms): 56 to 57 s each on one H100."]}